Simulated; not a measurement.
{"formula": "C8H7N9O8", "space_group": "P-1", "property": "refractive index and optical absorption", "method": {"name": "r²SCAN+rVV10 by independent particles, moved to HSE06's gap, without excitons, local fields, phonons or spin–orbit coupling", "program": "dft", "known_error": "In our tests on three crystals of molecules or rare-gas atoms the refractive index was 6 to 9% too high, partly because their relaxed cells are denser than the measured ones."}, "notes": ["Local fields, which are strong in a molecule or a molecular ion, would lower the index most along its bonds, and can halve the birefringence, though they hardly changed a carbonate's.", "The onsets rest on HSE06's gap, which is too narrow in such crystals, and leave out excitons, which lower a real edge and so take back much of that error, or reverse it. In our two tests, that gap lay 0.3 and 0.4 eV above the measured edge of absorption.", "Coordinates of k are in the reciprocal axes of the conventional cell.", "The remaining notes are on the crystal's structure and ground state.", "In a crystal of molecules, the gap in r²SCAN+rVV10 was typically 35 to 45% narrower than by G₀W₀ in our tests."], "structure": {"cell": {"a": 8.448, "b": 9.248, "c": 9.543, "alpha": 113.62, "beta": 105.79, "gamma": 92.59}, "sites": [["C", "2i", 0.117, 0.2136, 0.4853], ["C", "2i", 0.2265, 0.8551, 0.1058], ["C", "2i", 0.2378, 0.8987, 0.9863], ["C", "2i", 0.238, 0.5743, 0.2382], ["C", "2i", 0.3269, 0.7903, 0.9015], ["C", "2i", 0.3449, 0.3101, 0.7578], ["C", "2i", 0.3401, 0.649, 0.1852], ["C", "2i", 0.345, 0.5123, 0.3323], ["H", "2i", -0.0005, 0.1357, 0.451], ["H", "2i", 0.102, 0.338, 0.5411], ["H", "2i", 0.1537, 0.192, 0.3782], ["H", "2i", 0.173, 0.9053, 0.2016], ["H", "2i", 0.2753, 0.408, 0.7879], ["H", "2i", 0.3142, 0.4475, 0.396], ["H", "2i", 0.3681, 0.2655, 0.8494], ["O", "2i", 0.0119, 0.3625, 0.8624], ["O", "2i", -0.0038, 0.4749, 0.2517], ["O", "2i", 0.133, 0.1295, 0.0688], ["O", "2i", 0.205, 0.9334, 0.4308], ["O", "2i", 0.2067, 0.0541, 0.8522], ["O", "2i", 0.2493, 0.7242, 0.6327], ["O", "2i", 0.4232, 0.0285, 0.6477], ["O", "2i", 0.4864, 0.1975, 0.2285], ["N", "2i", 0.0637, 0.5617, 0.2069], ["N", "2i", 0.1878, 0.0363, 0.968], ["N", "2i", 0.2465, 0.1868, 0.6041], ["N", "2i", 0.2948, 0.0419, 0.5587], ["N", "2i", 0.306, 0.729, 0.0869], ["N", "2i", 0.3667, 0.7723, 0.7565], ["N", "2i", 0.3711, 0.6883, 0.9622], ["N", "2i", 0.4996, 0.4547, 0.6627], ["N", "2i", 0.5042, 0.3724, 0.7531]], "relaxed_in": "r²SCAN+rVV10", "starting_structure": "a measured one from the Crystallography Open Database"}, "values": {"refractive_index_at_long_wavelengths": 1.79, "electronic_permittivity": 3.2, "refractive_index_at_589_nm": 1.84, "refractive_index_at_589_nm_by_polarisation": {"at 55° from b": 1.68, "at 19° from a": 1.87, "at 38° from b": 1.97}, "birefringence_at_long_wavelengths": 0.257, "birefringence_at_589_nm": 0.293, "abbe_number": 18, "onset_of_direct_absorption_at_1_per_μm_eV": 4.01, "onset_above_band_gap_eV": 0.04, "onset_of_direct_absorption_at_10_per_μm_eV": 4.11, "direct_absorption_at_589_nm_per_μm": 0, "efficiency_of_an_ideal_solar_cell_0.5_μm_thick_by_direct_absorption_percent": 0.0}, "ground_state": {"method": "r²SCAN+rVV10", "program": "dft", "energy_above_hull_meV_per_atom": 663, "magnetic_order": "none"}, "notes_on_the_results": {"notes": ["Every transition is moved up by 1.01 eV, which makes the least direct gap 4.00 eV, as in HSE06. The band gap in HSE06 is 3.96 eV, and without phonons nothing is absorbed between the two.", "The transition across r²SCAN+rVV10's least direct gap, at a point near k = (−0.49, 0.36, 0.14), is weak: its Kane energy 2|p|²/m is 0.09 eV, as a mean over polarisations. The first transition at that point whose mean Kane energy is 1 eV or more lies 1.51 eV higher.", "Some polarisation reaches 1 per μm at 4.00 eV, and at 4.10 eV all of them do, a spread of 0.10 eV. The first polarisation lies at 34° from b and the last at 45° from c, 87° apart.", "Up to 11 eV, the mean ε₂, smoothed by 0.1 eV, has 7 peaks, of which the lowest in energy and the most prominent are 2.6 at 4.5 eV, 3.3 at 5.5 eV, 4.1 at 6.0 eV and 3.1 at 6.7 eV.", "The remaining notes are on the crystal's structure and ground state.", "Its volume ends 6% smaller than in the measured structure from which it began. The calculation leaves out thermal and zero-point expansion."]}, "run_times": {"this_property": ["HSE06 single point with band energies (64 atoms, 18 k-points, bands at 7 k-points): 65 s on 32 vCPUs (Intel Xeon).", "r²SCAN+rVV10 single point with independent-particle optics (64 atoms, 36 k-points, 288 bands, k·p interpolation between the k-points): 75 s on 16 vCPUs (Intel Xeon).", "r²SCAN+rVV10 single point with independent-particle optics (64 atoms, 36 k-points, 1 k-point for the optics, 90 empty bands): 75 s on 16 vCPUs (Intel Xeon).", "Together these used 75 vCPU-minutes."]}}